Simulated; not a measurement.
{"formula": "Cs2RbAmF6", "space_group": "R-3m", "property": "effective masses", "method": {"name": "r²SCAN without spin–orbit coupling or phonons, as the bare bands' conductivity masses, averaged over each edge's carriers at 300 K", "program": "The DFT code and BoltzTraP2 26.3.1"}, "notes": ["A carrier's mass is the harmonic mean over directions.", "The distance to the next band is the least at one k-point, among the states within 0.1 eV of the edge.", "A density-of-states mass is that of one band with both spins which would hold as many carriers.", "The moments are held in their order, which a real crystal may have lost at 300 K. Another order, even of nearly the same energy, can halve or double a heavy mass.", "Values are capped at 50 mₑ. A heavier mass is only rough, and the interpolation's noise can make it far too light.", "In reality an actinide's 5f bands are much changed by spin–orbit coupling and by correlation, which are left out, so the figures for any edge that is made of them are only a rough guide.", "Coordinates of k are in the reciprocal axes of the conventional cell.", "The remaining notes are on the crystal's structure and ground state.", "Nearly all the compounds of Am from which the hull is built are copies of like elements' compounds, so a missing competing phase is likelier than usual.", "A partly filled 5f shell has several states in r²SCAN, and a calculation can end in one that is up to 0.1 eV per atom above the lowest, with another gap and another ranking of the magnetic orders. An order of the 5f electrons can distort a crystal far more here than it really does: in our tests it strained a cubic one by 3.5%. In our tests against measurement, r²SCAN bound trivalent americium too weakly, by about 0.8 eV for each Am atom, and tetravalent by 0.4. So it can make americium divalent where it really isn't.", "The ground state's moments on americium are the spins alone, without the orbital moments that spin–orbit coupling brings. In trivalent americium, the usual kind, the orbital moment cancels the spin, so americium may really have no moment.", "r²SCAN puts the filled 5f levels of americium too high and the empty ones too low, so the real gap may be much wider than r²SCAN's, as it was by 1.5 to 2 eV in our tests of three dioxides.", "With spin–orbit coupling a gap in r²SCAN is usually too narrow, so it needn't be nearer the real one than the gap without.", "r²SCAN can choose the wrong magnetic order, or give one to a crystal that really has none."], "caution": "Some of these results are doubtful; see the notes after them.", "structure": {"cell": {"a": 6.833, "c": 18.097}, "sites": [["Cs", "6c", 0, 0, 0.2281], ["Rb", "3a", 0, 0, 0], ["Am", "3b", 0, 0, 0.5], ["F", "18h", 0.1633, 0.8367, 0.5662]], "relaxed_in": "r²SCAN", "starting_structure": "a guess, made by putting other elements into another crystal's structure, with its cell estimated from like compounds, by learned potentials and a fit to DFT's volumes"}, "values": {"electron_mass_mₑ": "over 50", "electron_masses_by_direction_mₑ": {"in the ab plane": "over 50", "along c": "over 50"}, "electron_density_of_states_mass_mₑ": 17, "effective_density_of_conduction_states_at_300_K_per_cm3": 1.8e+21, "conduction_bottom_at": "zone-boundary point k = (0, 0, 1.5)", "distance_to_the_next_conduction_band_of_its_spin_eV": 1.51, "distance_to_the_conduction_bottom_of_the_other_spin_eV": 1.66, "hole_mass_mₑ": "over 50", "hole_masses_by_direction_mₑ": {"in the ab plane": "over 50", "along c": "over 50"}, "hole_density_of_states_mass_mₑ": 32, "effective_density_of_valence_states_at_300_K_per_cm3": 4.6e+21, "valence_top_at": "Γ", "distance_to_the_next_valence_band_of_its_spin_eV": 0.0, "distance_to_the_valence_top_of_the_other_spin_eV": "over 3"}, "ground_state": {"method": "r²SCAN", "program": "dft", "energy_above_hull_meV_per_atom": 35, "magnetic_order": "ferromagnetic", "kind_of_order_is_decided_in_this_method": false}, "notes_on_the_results": {"notes": ["Electrons, whose edge lies at the zone-boundary point k = (0, 0, 1.5): 150 mₑ in the ab plane and 130 along c, with a harmonic mean of 140. Their density-of-states mass, that of one band with both spins which would hold as many carriers as all their valleys do, is 17.5 mₑ. At the edge's own wavevector, the next band of its spin lies 2.98 eV higher. Among the states within 0.1 eV of the edge, that vertical distance falls to about 1.51 eV. The other spin's edge lies about 1.66 eV higher.", "Holes, whose edge lies at Γ: 190 mₑ in the ab plane and 220 along c, with a harmonic mean of 200. Their density-of-states mass, that of one band with both spins which would hold as many carriers as all their valleys do, is 32.3 mₑ. Two bands of one spin meet at the edge, to within 5 meV. The other spin's edge lies about 4.09 eV lower.", "The gap of these bands, 0.93 eV, is well under HSE06's, 3.73, so their edges may be other states than the real ones, or have other shapes.", "A check of the slopes at some points suggests that the interpolation makes the holes about 8% too heavy.", "The remaining notes are on the crystal's structure and ground state.", "The crystal's relaxation began in space group Fm-3m with 10 atoms in the primitive cell, and didn't keep that symmetry.", "The magnetic order is undecided, since the lowest states are too close to rank with confidence."], "on_the_method": {"known_error": "We have no test on magnets or on bands as narrow as its electrons' and holes', whose masses depend strongly on the functional, and whose real carriers often hop as small polarons."}}, "run_times": {"this_property": ["r²SCAN single point with band energies, 4 runs (10 atoms, 200 k-points, spin-polarised): from 24 s (bands at 40 k-points) to 73 s (bands at 320 k-points) on 16 vCPUs (Intel Xeon), summing to 2.9 min.", "BoltzTraP2, band interpolation and Boltzmann transport (10 atoms, 4 bands, 32 irreducible k-points): 3 s on 4 vCPUs (AMD EPYC).", "Together these used 46 vCPU-minutes."]}}